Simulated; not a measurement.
{"formula": "MgSnP2", "space_group": "I-42d", "property": "quasiparticle band gap", "method": {"name": "G₀W₀ from r²SCAN, without phonons or spin–orbit coupling, but for the values that name the coupling", "program": "dft", "known_error": "In our tests on 16 semiconductors with heavy atoms, none an oxide, G₀W₀ from r²SCAN missed the measured band gap by 0.2 eV on average without spin–orbit coupling, and by 0.13 with it."}, "notes": ["For the gap with spin–orbit coupling, each band edge is moved as the coupling moves it in r²SCAN.", "The DFT code gives the quasiparticle levels, and our own scripts extrapolate them in plane waves and k-points and interpolate them onto a denser mesh of k-points."], "structure": {"cell": {"a": 5.901, "c": 11.496}, "sites": [["Mg", "4a", 0, 0, 0], ["Sn", "4b", 0, 0, 0.5], ["P", "8d", 0.2537, 0.25, 0.125]], "relaxed_in": "r²SCAN", "starting_structure": "a calculated one from the Materials Project"}, "values": {"band_gap_eV": 2.29, "gap_type": "direct", "valence_top_at": "Γ", "conduction_bottom_at": "Γ", "least_direct_gap_eV": 2.29, "numerical_error_eV": 0.06, "quasiparticle_weight_at_valence_top": 0.75, "quasiparticle_weight_at_conduction_bottom": 0.78, "gap_between_the_same_states_in_r²SCAN_eV": 1.76, "gap_between_the_same_states_with_bare_exchange_eV": 7.3, "band_gap_with_spin_orbit_eV": 2.28, "least_direct_gap_with_spin_orbit_eV": 2.28}, "ground_state": {"method": "r²SCAN", "program": "dft", "energy_above_hull_meV_per_atom": 0, "band_gap_eV": 1.76, "band_gap_with_spin_orbit_eV": 1.76, "magnetic_order": "none"}, "notes_on_the_results": {"notes": ["On 32 k-points, with the screening and the empty bands cut off at 100 eV, G₀W₀'s gap is an unconverged 2.27 eV. Extrapolating the mesh, from 16 and 32 points, changes that by +0.03 eV. Extrapolating the basis, by runs with harder PAW files and cutoffs of up to 260 eV on a coarser mesh, and by a remainder that is fitted to higher cutoffs in small cells, changes it by −0.01 eV. The numerical error is about ±0.06 eV, mostly from the basis.", "Spin–orbit coupling changes r²SCAN's gap by under 0.02 eV."]}, "run_times": {"this_property": ["G₀W₀@r²SCAN quasiparticle energies with their ground state, 6 runs (8 atoms): from 10 s (4 k-points, 488 bands, 100 eV screening cutoff) to 63 s (4 k-points, 1,947 bands, 260 eV screening cutoff) on 4 vCPUs (AMD EPYC), summing to 2.8 min.", "r²SCAN single point with band energies (8 atoms, 75 k-points, bands at 6 k-points): 5 s on 4 vCPUs (AMD EPYC).", "r²SCAN+SOC single point with band energies (8 atoms, 75 k-points, with a search for the band edges over many further k-points): 16 s on 4 vCPUs (AMD EPYC 9R45).", "Together these used 12 vCPU-minutes."]}}